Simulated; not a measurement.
{"title": "A matched pair for the selective deposition of Mo: MoCl₅, with SiMe₃(NMe₂) as the inhibitor, on Mo(110) and on GaN", "precursor": "MoCl₅ [molybdenum pentachloride]", "inhibitor": "SiMe₃(NMe₂) [(dimethylamino)trimethylsilane]", "co-reactant": "H₂ [hydrogen]", "series": ["Selective deposition: MoCl₅ [molybdenum pentachloride], after SiMe₃(NMe₂) [(dimethylamino)trimethylsilane], on two surfaces. The first is bare Mo(110), and the second is each member in turn"], "method": "Plane-wave PAW DFT, on periodic slabs. Learned potentials quenched any glass and proposed the poses and paths, and r²SCAN+rVV10 refined the lowest, so it gives the structures, bond lengths and charges. The other functionals' energies are single points on those structures, with hybrids only where the slab has a gap. A lower pose or path may exist, and only a few sorts of first reaction were searched. On a layer those were up to three sorts at what is left of the surface, and one attack on the inhibitor.", "known_errors": "Such calculations failed our test of whether they predict a measured selectivity. A kinetic rule, which we fixed beforehand, turned their energies into a call of growth on one surface, on the other, or with no selectivity. It was right for 22 of 50 published cases (44%), where always saying “no selectivity” is right for 25. Of the 25 selective cases it got 6 and had 3 backwards, and it called 9 of the other 25 selective. Where all the functionals agreed it was right for 19 of 38. On 24 further cases it got 11, as does that same guess. This tests the slabs, the energies and that rule together, and says nothing of any one energy's accuracy. The simpler comparisons of rates that are given here weren't tested themselves, and neither they nor the methods' agreement should be read as a forecast of whether or where a film grows. Each surface is one small, ideal patch, which is taken to stay as it is. A rate is that of the most reactive site that was found, however scarce, so a face with few such sites can seem as reactive as one with many. Steps, grain boundaries, dirt, later reactions, the precursor's decomposition in the gas and the growth of nuclei are left out, so a ratio of first steps' rates isn't a film's selectivity. This method's transition states missed our check against measurements: r²SCAN+rVV10 put 18 of 19, mostly of small molecules on silicon and metals, lower against the gas than experiments do, and was off by 0.38 eV on average (76% of their mean size, or 3.7 decades in a rate at 250 °C), and rev-vdW-DF2 by 0.30 eV (59%). A second check judged r²SCAN+rVV10's mean errors by pass marks that we fixed beforehand. Its measurements are mostly of small molecules, and its desorptions mostly of weakly bound ones, near 200 K. The 55 free-energy barriers to desorption from metals were 22% off, mostly too high, which passes, but is no better than guessing one value for all (rev-vdW-DF2 was 30% off, mostly too low, and misses). Without Au and Ag r²SCAN+rVV10's error is 32%, which would miss. The 31 on bare oxides and graphite were 18% off, which passes (rev-vdW-DF2 was 29% off, and misses). The 20 prefactors of desorption were 1.5 decades off, mostly too high, which only just passes, but is no better than guessing one value for all. The 16 free-energy barriers to a first reaction on metals were 26% off, mostly too low, which misses (rev-vdW-DF2 was 26% off, mostly too low, and misses). The 14 free-energy barriers to a layer's decomposition on metals were 51% off, mostly too high, which misses, and is no better than guessing one value for all (rev-vdW-DF2 was 50% off, and misses). The worst was four times too high, in a perfect layer that left its fragments no free site, and 3 more layers gave no value. The 10 chances that a precursor reacts at a collision were 4.2 decades off, too high in 8, which misses, and is no better than guessing one value for all (rev-vdW-DF2 was 4.0 decades off, too high in 8, and misses). About half of those references are our estimates from the dose that saturates a face, whereas the calculation is for its best site. The 12 chances that H₂ or CH₄ reacts at a collision with a metal were 1.6 decades off, too high in 12, which passes (rev-vdW-DF2 was 1.0 decades off, too high in 10, and passes). The 43 full layers' densities were 27% off, which misses. On metals the outcome was right for 42 of 43 molecules that react on heating, and 18 of 27 that leave whole, which misses. Another 5 of its slowest cases hadn't ended. No rate was checked for a precursor of Mo, Ru or Hf, on a native oxide, or for any precursor on a layer. The GaN slab isn't in its lowest form. The values here count from the slab as it was prepared, unless they say otherwise.", "definitions": "Energies are electronic ones, in eV, with no zero-point term. A binding energy, a top and a reaction energy count from the surface and the molecule apart, and are negative where they lie lower. A reaction's top is its highest saddle, or what stands in for one, and its products may lie higher still. Its barrier is that top above the whole molecule's bound state, as it's given. No barrier was searched between that state and the gas or a path's start, so the desorption barrier is taken as the binding's size. A reaction's values are those of the site where its path was followed, and its product may lie lower at another. A table of the fastest reaction's rates takes each method's own fastest at each temperature. But on a layer each reaction's way in from the gas was followed too, and gives the top where it's the harder step. A layer's loss counts from the intact layer, with any co-reactant apart. It's that of one of the better-held molecules, so a weaker one may go sooner, and the last ones later. A method that has no value for it is given r²SCAN+rVV10's in the fates. Those and the uptakes are a freshly dosed layer's, before any co-reactant. A star marks what is bound to the surface, and ·H a molecule or ligand that has taken up a hydrogen.", "rates": {"about": "Rates are by transition-state theory, from each named method's energies on r²SCAN+rVV10's structures, with a value for each temperature. The spread is the range of the methods' logarithms. rev-vdW-DF2 and optB88-vdW are close kin, so their agreement shows little. Gases are ideal, with their translation, rigid rotation, symmetry number and spin. Calculated vibrations are r²SCAN+rVV10's harmonic ones, of the whole molecule and of the surface's light atoms that it engages. A small imaginary one counts as real, and any under 50 cm⁻¹ is raised to that. Vibrations from the clean face are r²SCAN+rVV10's harmonic ones for the same sort of state without the inhibitor, so they leave out any entropy that crowding takes. Estimated vibrations come from a rule of ours, which turns a gas's rigid motions into soft vibrations and is fitted to calculated ones, so their prefactors are only typical ones. On 919 calculated states, most of them outside that fit, it misses the free energy's thermal part by 12% on average (about 13-fold in a rate at 280 °C), and by far more with bulky ligands, so it's shifted to match a like calculated state where there is one. Every site is taken to cover 0.2 nm², to match the calculated one, to ignore its neighbours and to trap each molecule that strikes it while it's empty. Desorption follows from that by detailed balance. “At once” marks a constant over kT/h, about 10¹³ s⁻¹, where this theory fails and no spread is given. A reaction's rate is how fast an unreacted site is converted for good, if that were its only reaction. A product can fall back until its by-product leaves, or until a further step uses it up, which is assumed to take a second. Only the time that a site spends unreacted is counted, so a rate can exceed that step's. A reaction with no barrier, whose product lies below the bound molecule, is taken straight from the gas, with no wait as that molecule, so its rate is an upper limit. A layer's group that leaves as a molecule counts as lost only once it's in the gas. An H atom that splits off an arriving molecule on a metal is assumed not to return. The rate includes the wait for a molecule, so it can't exceed the collisions, and methods that all reach that limit may still differ on the barrier. Tunnelling, other conformers and a weakly bound molecule's free gliding are left out, so the spread isn't the whole error. These are single steps on an ideal face, and not rates of growth.", "celsius": [250, 400, 550], "pressures_Pa": {"precursor": 10, "inhibitor": 100, "co-reactant": 100}}, "surfaces": {"Mo(110)": {"is": "bare Mo(110)", "work_function_eV": {"r²SCAN+rVV10": 4.74}}, "GaN": {"is": "GaN(0001), with OH on three in four of the top Ga atoms and H₂O on the rest", "note": "The slab is undoped, so the field of the crystal's spontaneous polarisation isn't screened by carriers.", "slab's_band_edges_from_the_vacuum_eV": {"r²SCAN+rVV10": {"highest_filled": -6.6, "lowest_empty": -3.56}, "HSE06-D3(BJ)": {"highest_filled": -7.2, "lowest_empty": -3.44}}}}, "precursor_on_the_clean_surfaces": {"Mo(110)": {"cell": "1.12 nm², 64 atoms before the gas, 3×3 k-points and 510 eV", "doubts": ["Some of these results are doubtful; see the notes after them."], "whole_molecule": {"held_by": "4 bonds between its Mo and the face's Mo and 8 bonds between its Cl and the face's Mo", "shortest_distances_Å": {"its Mo to the face's Mo": 2.58, "its Cl to the face's Mo": 2.41}, "its_most_stretched_bond": "Mo–Cl, by 16%", "bader_charge_of_the_bound_molecule_e": -1.8, "binding_energy_eV": {"r²SCAN+rVV10": -6.78, "rev-vdW-DF2": -6.31, "optB88-vdW": -6.23, "spread": "0.55 eV (8%)"}, "vibrations": "calculated", "desorption": {"log10_prefactor_per_second_at_400_C": 17.4, "log10_rate_constant_per_second": {"r²SCAN+rVV10": [-46.6, -32.3, -23.3], "rev-vdW-DF2": [-42.0, -28.8, -20.4], "optB88-vdW": [-41.3, -28.2, -19.9], "spread": [5.3, 4.1, 3.4]}}}, "fastest_reaction_by_r²SCAN+rVV10_at_400_C": {"equation": "MoCl₅ → MoCl₄* + Cl*", "doubts": ["Some of these results are doubtful; see the notes after them."], "sort": "scission of its Mo–Cl bond", "bader_charge_of_the_gas's_atoms_at_its_end_e": -2.19, "reaction_energy_eV": {"r²SCAN+rVV10": -7.56, "rev-vdW-DF2": -6.98, "optB88-vdW": -6.85, "spread": "0.71 eV (9%)"}, "vibrations": "calculated", "notes_on_the_results": {"doubts": ["No barrier was found on the path to its product, so its rate is an upper limit."]}}, "notes_on_the_results": {"doubts": ["The search for poses also met a reacted state (MoCl₅ → MoCl₃* + Cl* + Cl*) at about -7.7 eV in r²SCAN+rVV10, below the bound molecule and every product on the surface that is given. No path to it is given, so the molecule may be held more firmly than these values and rates suggest."]}}, "GaN": {"cell": "1.05 nm², 132 atoms before the gas, 2×2 k-points and 540 eV", "doubts": ["Some of these results are doubtful; see the notes after them."], "whole_molecule": {"held_by": "1 bond between its Mo and the face's O and 6 hydrogen bonds between its Cl and the face's H", "shortest_distances_Å": {"its Mo to the face's O": 1.83, "its Cl to the face's H": 1.94}, "its_most_stretched_bond": "Mo–Cl, by 10%", "bader_charge_of_the_bound_molecule_e": -0.41, "binding_energy_eV": {"r²SCAN+rVV10": -1.94, "rev-vdW-DF2": -1.69, "optB88-vdW": -1.85, "HSE06-D3(BJ)": -2.2, "spread": "0.51 eV (26%)"}, "vibrations": "calculated", "desorption": {"log10_prefactor_per_second_at_400_C": 19.6, "log10_rate_constant_per_second": {"r²SCAN+rVV10": [1.4, 5.5, 8.1], "rev-vdW-DF2": [3.8, 7.4, 9.6], "optB88-vdW": [2.3, 6.2, 8.6], "HSE06-D3(BJ)": [-1.1, 3.6, 6.5], "spread": [4.9, 3.8, 3.1]}}}, "fastest_reaction_by_r²SCAN+rVV10_at_400_C": {"equation": "O–H* + MoCl₅ → O–MoCl₄* + HCl", "sort": "exchange of its Cl with the face's O–H", "lengths_at_its_top_Å": {"O–H, parting": 1.02, "H–Cl, forming": 1.81, "Mo–O, forming": 1.82}, "reaction_energy_with_the_by_product_in_the_gas_eV": {"r²SCAN+rVV10": -0.84, "rev-vdW-DF2": -0.65, "optB88-vdW": -0.82, "HSE06-D3(BJ)": -1.14, "ωB97M-V": -1.09, "spread": "0.49 eV (58%)"}, "desorption_barrier_of_the_by_product_eV": {"r²SCAN+rVV10": 0.31, "rev-vdW-DF2": 0.26, "optB88-vdW": 0.3, "HSE06-D3(BJ)": 0.3, "ωB97M-V": 0.19, "spread": "0.12 eV (39%)"}, "vibrations": "calculated", "log10_prefactor_per_second_at_400_C": 12.5}, "other_reactions": [{"equation": "MoCl₅ → MoCl₅*, with new covalent bonds", "no_result": "DFT followed it, but its top, its product or its rate was unsound, so its values are left out. As calculated it wasn't clearly faster than those that are given, though it might be."}], "notes_on_the_results": {"doubts": ["3 of the face's protons moved to, or well towards, another atom under the bound molecule. The binding includes that, and no barrier to it was searched for.", "The search for poses also met a reacted state (MoCl₅ → MoCl₄(O)* + Cl*, with what it took from the face in brackets) at about -2.3 eV in r²SCAN+rVV10, below the bound molecule and every product on the surface that is given. No path to it is given, so the molecule may be held more firmly than these values and rates suggest."]}}}, "inhibitor_on_the_clean_surfaces": {"Mo(110)": {"cell": "1.12 nm², 64 atoms before the gas, 3×3 k-points and 510 eV", "whole_molecule": {"held_by": "1 bond between its N and the face's Mo", "shortest_distances_Å": {"its N to the face's Mo": 2.45}, "its_most_stretched_bond": "Si–N, by 5%", "bader_charge_of_the_bound_molecule_e": -0.12, "binding_energy_eV": {"r²SCAN+rVV10": -1.33, "rev-vdW-DF2": -1.1, "optB88-vdW": -1.15, "spread": "0.23 eV (17%)"}, "vibrations": "calculated", "desorption": {"log10_prefactor_per_second_at_400_C": 18.3, "log10_rate_constant_per_second": {"r²SCAN+rVV10": [6.1, 8.9, 10.6], "rev-vdW-DF2": [8.4, 10.6, 12.0], "optB88-vdW": [7.9, 10.3, 11.7], "spread": [2.3, 1.7, 1.4]}}}, "fastest_reaction_by_r²SCAN+rVV10_at_400_C": {"equation": "SiMe₃(NMe₂) → C₅H₁₄NSi* + H*, by C–H scission", "doubts": ["Some of these results are doubtful; see the notes after them."], "sort": "scission of one of its C–H bonds", "lengths_at_its_top_Å": {"C–H, parting": 1.43}, "bader_charge_of_the_gas's_atoms_at_its_end_e": -1.11, "reaction_energy_eV": {"r²SCAN+rVV10": -2.35, "rev-vdW-DF2": -2.03, "optB88-vdW": -1.97, "spread": "0.38 eV (16%)"}, "vibrations": "calculated", "log10_prefactor_per_second_at_400_C": 12.0, "notes_on_the_results": {"doubts": ["By r²SCAN+rVV10 at 400 °C its H could return within a second, so its rate holds only if that H is carried off.", "Its reaction energy is that of a lower form of the product, to which no way was calculated."]}}, "other_reactions": [{"equation": "SiMe₃(NMe₂) → SiC₄H₁₂N* + CH₃*", "doubts": ["Some of these results are doubtful; see the notes after them."], "r²SCAN+rVV10": {"reaction_energy_eV": -2.36}, "notes_on_the_results": {"doubts": ["At 400 °C its product mostly falls back.", "Its reaction energy is that of a lower form of the product, to which no way was calculated."]}}, {"equation": "SiMe₃(NMe₂) → SiMe₃* + NMe₂*", "doubts": ["Some of these results are doubtful; see the notes after them."], "r²SCAN+rVV10": {"reaction_energy_eV": -2.42}, "notes_on_the_results": {"doubts": ["No path was found.", "On its path the molecule comes near its periodic image, so the values include that contact."]}}]}, "GaN": {"cell": "1.05 nm², 132 atoms before the gas, 2×2 k-points and 540 eV", "whole_molecule": {"held_by": "1 hydrogen bond between its N and the face's H", "shortest_distances_Å": {"its N to the face's H": 1.92}, "bader_charge_of_the_bound_molecule_e": 0.04, "binding_energy_eV": {"r²SCAN+rVV10": -0.67, "rev-vdW-DF2": -0.57, "optB88-vdW": -0.78, "HSE06-D3(BJ)": -0.67, "ωB97M-V": -0.66, "spread": "0.21 eV (31%)"}, "vibrations": "calculated", "desorption": {"log10_rate_constant_per_second": {"r²SCAN+rVV10": [12.4, "at once", "at once"], "rev-vdW-DF2": ["at once", "at once", "at once"], "optB88-vdW": [11.4, 12.8, "at once"], "HSE06-D3(BJ)": [12.4, "at once", "at once"], "ωB97M-V": [12.5, "at once", "at once"]}}}, "fastest_reaction_by_r²SCAN+rVV10_at_400_C": {"equation": "SiMe₃(NMe₂) → SiC₅H₁₅N(H)*, with what it took from the face in brackets", "doubts": ["Some of these results are doubtful; see the notes after them."], "sort": "a reaction in which the face's O–H bond parts", "bader_charge_of_the_gas's_atoms_at_its_end_e": 0.32, "reaction_energy_eV": {"r²SCAN+rVV10": -0.9, "rev-vdW-DF2": -0.78, "optB88-vdW": -1.01, "HSE06-D3(BJ)": -0.86, "ωB97M-V": -0.88, "spread": "0.23 eV (26%)"}, "vibrations": "calculated", "notes_on_the_results": {"doubts": ["No barrier was found on the path to its product. By r²SCAN+rVV10 at 400 °C its product mostly falls back, so its rate rests on the assumed further step, and would be higher if that is quicker."]}}, "other_reactions": [{"equation": "O–H* + SiMe₃(NMe₂) → O–SiMe₃* + HNMe₂", "doubts": ["Some of these results are doubtful; see the notes after them."], "r²SCAN+rVV10": {"reaction_energy_with_the_by_product_in_the_gas_eV": -0.62}, "notes_on_the_results": {"doubts": ["Its saddle is very loose, or another motion's."]}}]}}, "inhibitor_layers": {"Mo(110)": {"form": "a layer of SiC₅H₁₄N from SiMe₃(NMe₂), held by C–Mo and N–Mo bonds (SiMe₃(NMe₂) → SiC₅H₁₄N* + ½ H₂)", "molecules_in_the_cell": 3, "molecules_per_nm2": 2.0, "height_Å": 5.5, "bonds_to_the_face": {"C–Mo": {"for_each_molecule": 2.3, "mean_Å": 2.36}, "N–Mo": {"for_each_molecule": 1.0, "mean_Å": 2.44}}, "share_of_the_face_hidden_from_above": 0.82, "widest_opening_from_above_Å": 1.9, "widest_opening_with_one_missing_Å": 7.2, "energy_of_adding_the_first_eV": {"r²SCAN+rVV10": -1.64, "rev-vdW-DF2": -1.46, "optB88-vdW": -1.42, "spread": "0.22 eV (13%)"}, "loss_by_heat": {"equation": "C₅H₁₄NSi* → CH₂* + C₄H₁₂NSi*", "doubts": ["Only the scission of one of each molecule's Si–C bonds was searched. Its other bonds may part far sooner.", "Some of these results are doubtful; see the notes after them."], "reaction_energy_eV": {"r²SCAN+rVV10": -0.34, "rev-vdW-DF2": -0.27, "optB88-vdW": -0.13, "spread": "0.21 eV (62%)"}, "vibrations": "calculated and estimated", "log10_rate_of_crossing_its_top_per_molecule_per_second": {"r²SCAN+rVV10": [10.1, 10.6, 11.0], "rev-vdW-DF2": [10.3, 10.8, 11.1], "optB88-vdW": [9.4, 10.1, 10.5], "spread": [0.9, 0.7, 0.6]}, "notes_on_the_results": {"doubts": ["By r²SCAN+rVV10 at 400 °C its product mostly falls back, so its rate of crossing is an upper limit on its decomposing by this path.", "In C₅H₁₄NSi* → CH₂* + C₄H₁₂NSi* nothing was followed to the gas. Its products lie where the path ended, which may be far above their lowest places. So the molecule may decompose nearly as fast as it crosses that top."]}}, "loss_by_H₂": {"equation": "C₅H₁₄NSi* + H₂ → SiMe₃(NMe₂) + H*", "doubts": ["Some of these results are doubtful; see the notes after them."], "reaction_energy_with_the_by_product_in_the_gas_eV": {"r²SCAN+rVV10": 0.46, "rev-vdW-DF2": 0.46, "optB88-vdW": 0.58, "spread": "0.12 eV (26%)"}, "vibrations": "calculated", "notes_on_the_results": {"doubts": ["Its path passes through a minimum at -1.47 eV in r²SCAN+rVV10, and its rate includes the wait there, with another state's vibrations standing in for that minimum's.", "This is of H₂'s binding. The bound molecule has a bond far longer than in the gas (H–H, by 25%), so it's only loosely called whole.", "The layer is crowded, in that its weakest molecule gains 0.4 eV less than a lone one in r²SCAN+rVV10. Any one molecule's loss can relieve that, so a fast loss may only thin the layer."]}}}, "GaN": {"no_layer": "No layer was built, since by r²SCAN+rVV10 the whole molecule leaves within a second even at 100 °C, and no reaction that was found would leave a lasting product within an hour at 1 kPa and up to 400 °C."}}, "precursor_on_a_layer_with_one_molecule_missing": {"Mo(110)": {"note": "These take the layer as given, though r²SCAN+rVV10 doesn't show it to stay at 250 or 400 or 550 °C.", "cell": "1.54 nm², with 130 atoms in the slab and its layer, 2×2 k-points and a cutoff of 510 eV", "not_searched": ["No further reaction was searched, since in the learned potential the precursor reacts freely with the face itself."], "whole_molecule": {"held_by": "bonding of its Mo to the face's Mo and bonding of its Cl to the face's Mo", "shortest_distances_Å": {"its Cl to the face's Mo": 2.45, "its Mo to the face's Mo": 2.63}, "height_of_its_Mo_above_the_undisturbed_layer's_highest_heavy_atom_Å": -2.5, "bader_charge_of_the_bound_molecule_e": -1.97, "binding_energy_eV": {"r²SCAN+rVV10": -7.35, "rev-vdW-DF2": -6.75, "optB88-vdW": -6.74, "spread": "0.61 eV (8%)"}, "vibrations": "estimated", "desorption": {"log10_prefactor_per_second_at_400_C": 18.1, "log10_rate_constant_per_second": {"r²SCAN+rVV10": [-51.4, -35.9, -26.1], "rev-vdW-DF2": [-45.7, -31.4, -22.4], "optB88-vdW": [-45.6, -31.4, -22.4], "spread": [5.8, 4.5, 3.7]}}}, "fastest_reaction_by_r²SCAN+rVV10_at_400_C": {"equation": "MoCl₅ → MoCl₄* + Cl*", "doubts": ["Some of these results are doubtful; see the notes after them."], "sort": "scission of its Mo–Cl bond", "reaction_energy_eV": {"r²SCAN+rVV10": -7.4, "rev-vdW-DF2": -6.86, "optB88-vdW": -6.82, "spread": "0.58 eV (8%)"}, "vibrations": "from the clean face and estimated", "notes_on_the_results": {"doubts": ["No barrier was found on the path to its product, so its rate is an upper limit.", "That nothing hinders its way from the gas is the learned potential's finding alone."]}}, "other_reactions": [{"equation": "MoCl₅ → its products* (Mo–Cl parted)", "doubts": ["Some of these results are doubtful; see the notes after them."], "r²SCAN+rVV10": {"reaction_energy_eV": -7.59}, "notes_on_the_results": {"doubts": ["No barrier was found.", "That nothing hinders its way from the gas is the learned potential's finding alone."]}}]}}, "comparison": {"about": "These are calculated steps on ideal slabs, and no forecast of whether or where a film grows, even where the methods agree. A rule that we built on such steps called 22 of 50 published cases of selective deposition rightly (44%), where always saying “no selectivity” gets 25. What follows comes from the same states as the rates above. The precursor's uptake is how often an empty site gains it for at least a second. Where the bound molecule stays that long, every collision is assumed to count, less any that a calculated saddle before that state turns back. Otherwise it's the collisions times the chance of its likeliest reaction that leaves its central atom there. It has a range where a product can fall back or carry that atom off, or where the whole molecule, if it ignored its neighbours, would fill most sites but leaves within a second, as the further step that uses that state up takes a second or no time. Where r²SCAN+rVV10 has a by-product leave within that second, its calculated exit is the further step, and gives no range. By our own criterion the inhibitor stays where a lone molecule takes the layer's form within 100 s at 100 Pa, and then can't return to the gas within a second. A form that loses an H to a metal, or an acidic one to a bare metallic nitride's N or a metal's adsorbed O (whose hop to the metal is assumed), stays instead unless it's over 0.2 eV uphill in free energy, with that H adsorbed or gone as H₂ at 0.1 Pa, and always where we lack the H's energy. The layer is then taken to be complete, unless heat removes one of its molecules, or takes one over the top of a scission on a metal (other than a β hydrogen's), within a second, which may only thin it, and the precursor then has no rate. Nor has it where a form that wouldn't last crosses such a top, or loses one of two fragments other than H, sooner than it returns to the gas. Otherwise, where no form stays the surface is taken to be clean, though a few molecules may still break there, and where only another form does, whose layer wasn't calculated, the precursor has no rate. A layer is full by our own cut-off on what a further molecule gains, and a missing molecule's site is as it was before the inhibitor came. Further bonds, cross-links and reactions of a molecule's leftover ligands are left out, and only a few sorts of loss were searched. A form that has given off a by-product is assumed not to return, though on a hydroxylated oxide it might, by taking a neighbouring OH's proton.", "the_inhibitor's_fate": {"Mo(110)": {"note": "These leave out a possible way of decomposing, which wasn't searched.", "r²SCAN+rVV10": ["thins or decomposes", "thins or decomposes", "thins or decomposes"], "rev-vdW-DF2": ["thins or decomposes", "thins or decomposes", "thins or decomposes"], "optB88-vdW": ["thins or decomposes", "thins or decomposes", "thins or decomposes"]}, "GaN": {"r²SCAN+rVV10": ["reacts too slowly to stay", "reacts too slowly to stay", "reacts too slowly to stay"], "rev-vdW-DF2": ["reacts too slowly to stay", "reacts too slowly to stay", "reacts too slowly to stay"], "optB88-vdW": ["reacts too slowly to stay", "reacts too slowly to stay", "reacts too slowly to stay"], "HSE06-D3(BJ)": ["reacts too slowly to stay", "reacts too slowly to stay", "reacts too slowly to stay"], "ωB97M-V": ["reacts too slowly to stay", "reacts too slowly to stay", "reacts too slowly to stay"]}}, "log10_of_the_precursor's_uptake_on_Mo(110)_over_that_on_GaN": {"without the inhibitor": {"r²SCAN+rVV10": [0.2, 1.5, 2.5], "rev-vdW-DF2": ["0.0 to 2.1", 3.2, 3.9], "optB88-vdW": [0.5, 1.9, 2.8], "spread": [1.9, 1.7, 1.4]}}, "at_400_C": {"without the inhibitor": "By r²SCAN+rVV10, on Mo(110) the precursor binds by 6.8 eV and stays, and is assumed to be taken up at every collision, which is an upper limit, as any barrier on its way in is left out. On GaN the precursor is taken up by reacting (O–H* + MoCl₅ → O–MoCl₄* + HCl), at about 10^3 s⁻¹. On GaN part of that reaction's way has no calculated top, so the rate may be too high. On GaN a reaction whose path wasn't found could be faster. Its calculated uptake is at least tenfold faster on Mo(110) by all 3 methods. It's over 1 s⁻¹ on both by all 3 methods."}}, "run_times": {"about": "Measured hours of all the calculations that this pair draws on, most of which other records share. A card is a GPU.", "programs": ["dft", "dft", "PET-MAD-S 1.6.0", "dft-python", "simple-dftd3 1.7"], "r²SCAN+rVV10": {"core_hours": 1973.0}, "rev-vdW-DF2": {"core_hours": 147.25}, "optB88-vdW": {"core_hours": 151.57}, "HSE06-D3(BJ)": {"core_hours": 256.39, "card_hours": 0.01}, "ωB97M-V": {"core_hours": 444.02, "card_hours": 0.01}, "searches, and other runs": {"core_hours": 423.35, "card_hours": 0.16}}}